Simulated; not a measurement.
{"formula": "LaCuSeS", "space_group": "P2_1/c", "property": "spin–orbit splittings at the band edges", "method": {"name": "r²SCAN with spin–orbit coupling", "program": "dft", "known_error": "In our tests on 11 semiconductors with no atom heavier than tellurium, r²SCAN's split-off energies were typically 5% under the measured ones (in Carrier and Wei, arXiv:cond-mat/0403409), while its gaps are usually too narrow, and its spin splittings have had only one test against measurement (Sakano et al., arXiv:1205.3005)."}, "notes": ["The bands, and so the gap, were made self-consistent with spin–orbit coupling, with no atom moved.", "The crystal has an inversion, which with time reversal keeps every level twofold, so no band's spins are split.", "The remaining notes are on the crystal's structure and ground state.", "r²SCAN puts Cu's and Ag's filled d levels too high, so such a compound's gap is typically 0.6 to 1.1 eV too narrow, and can close."], "values": {"r²SCAN_gap_without_the_coupling_eV": 1.12, "r²SCAN_gap_with_the_coupling_eV": 1.09, "valence_top_at": "Γ", "conduction_bottom_at": "Γ", "valence_spin_splitting_meV": 0, "valence_spin_splitting_coefficient_α_eV_Å": 0, "conduction_spin_splitting_meV": 0, "conduction_spin_splitting_coefficient_α_eV_Å": 0}, "structure": {"cell": {"a": 6.519, "b": 7.499, "c": 7.166, "beta": 96.47}, "sites": [["La", "4e", 0.1724, 0.0437, 0.2898], ["Cu", "4e", 0.4302, 0.6626, 0.4551], ["Se", "4e", 0.396, 0.1101, 0.7237], ["S", "4e", 0.0935, 0.7267, 0.4999]], "relaxed_in": "r²SCAN", "starting_structure": "a guess, made by putting other elements into another crystal's structure, and relaxing or resizing it with learned potentials"}, "ground_state": {"method": "r²SCAN", "program": "dft", "energy_above_hull_meV_per_atom": 0, "magnetic_order": "none"}, "notes_on_the_results": {"notes": ["Without the coupling, neither edge is a threefold level that lies clear of the other bands, so no split-off energy is given."]}, "run_times": {"this_property": ["r²SCAN+SOC single point with band energies (16 atoms, 36 k-points, with a search for the band edges over many further k-points): 27 s on 16 vCPUs (AMD EPYC)."]}}